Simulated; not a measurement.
{"formula": "AlPS4", "space_group": "I222", "property": "second-order optical susceptibility", "method": {"name": "r²SCAN perturbation theory to third order, for the electrons at low frequency with the ions held, on the structure from r²SCAN+rVV10", "program": "The DFT code, with our own scripts for the figures over directions", "known_error": "In our tests on 17 crystals with gaps over 1.5 eV in r²SCAN, a main entry was typically 15% from the one measured with infrared light and at worst 3 times it, in NaNO₂, and small entries were far rougher."}, "notes": ["The response has local fields but no excitons, and keeps r²SCAN's own gap, which is about 2.8 eV on its k-mesh, though a mesh can miss the band edges.", "d is half of χ⁽²⁾, in Voigt's notation with x, y and z along a, b and c. Symmetry, and Kleinman's at low frequency, gives the entries that aren't listed, and all change sign in the inverted crystal.", "A powder's d is Kurtz and Perry's root mean square over orientations, which ignores phase matching. The largest d is a size, without its sign.", "Miller's ratio is the powder's d over the cube of the mean linear susceptibility.", "The remaining notes are on the crystal's structure and ground state.", "The gap in r²SCAN+rVV10 is typically 20 to 30% too narrow, by our tests."], "structure": {"cell": {"a": 5.652, "b": 5.681, "c": 9.124}, "sites": [["Al", "2a", 0, 0, 0], ["P", "2b", 0.5, 0, 0], ["S", "8k", 0.2233, 0.2941, 0.3765]], "relaxed_in": "r²SCAN+rVV10", "starting_structure": "a calculated one from the Materials Project"}, "values": {"powder_d_pm_per_V": 3.96, "largest_d_with_pump_and_harmonic_polarised_alike_pm_per_V": 5.41, "light_polarised_for_that_d": "at θ = 55° from z and φ = 45° from x", "d_pm_per_V": {"d14": 4.69}, "refractive_indices_for_light_polarised": {"along a": 2.181, "along b": 1.866, "along c": 1.94}, "miller_ratio_pm_per_V": 0.147}, "ground_state": {"method": "r²SCAN+rVV10", "program": "dft", "energy_above_hull_meV_per_atom": 10, "magnetic_order": "none"}, "notes_on_the_results": {"notes": ["The remaining notes are on the crystal's structure and ground state.", "The crystal lies 10 meV per atom above another structure of this formula, one built by analogy with a form of GaPS₄, in space group P2_1/c."]}, "run_times": {"this_property": ["r²SCAN DFPT Raman tensors and χ⁽²⁾ with their ground state (6 atoms, 4×4×4 k-mesh, further k-points of its own for the field's response): 16 s on 16 vCPUs (AMD EPYC)."]}}